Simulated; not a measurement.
{"material": "amorphous B₀.₅Zr₀.₅O₁.₀₇N₀.₄₆ on 4H-SiC", "family": "amorphous insulators on GaN and silicon carbide", "design": {"channel": "4H-SiC", "host": "Zr", "guest": "B", "share": 0.5, "nitrogen": 0.3}, "what": "one cell of amorphous B₀.₅Zr₀.₅O₁.₀₇N₀.₄₆", "formula": "Zr23B23N21O49", "method": "Quenched from the melt with the learned potential PET-MAD, which also gave the vibrations, and relaxed with its cell in r²SCAN (our DFT code). The gap with vibrations is from one snapshot, so its difference from the gap at rest is noisy. A gap is at Γ. It passes over one filled level for every 20 anions, and up to as many empty ones that are spread over fewer than ten atoms. The optical permittivity is from r²SCAN in VASP.", "check_against_measurements": {"summary": "Barriers for holes were compared with 18 photoemission values from three groups, mostly of simple oxides on GaN. A change of insulator within one group's values was 0.63 eV off, against 1.03 eV for predicting no change, but among the metal oxides alone it was hardly better than predicting no change. Barriers for electrons failed the same check (1.6 eV off, no better than no change), and oxynitrides, the interface's own dipole and the other properties are unchecked.", "properties": {"barrier for holes": {"bar": "missed, with an error in a change of 0.63 eV, where 0.5 was allowed and predicting no change gives 1.03", "least_change_taken_as_resolved": "0.65 eV"}}, "failed": {"barrier for electrons": "an error in a change of 1.63 eV, against a bar of 0.50 and 1.60 for predicting no change"}}, "known_limit": "Against 12 measured cases on GaN and SiC, ten of this method's conduction edges were within about 0.8 eV, as often high as low. MgO's was about 3 eV too low, and that of an oxide of Al and Ti 1.5 eV too high. So a change in the barrier for electrons between insulators was no better than predicting none.", "caveats": ["By our own rule, a cell is partly crystallised if its cations' strongest Bragg peak is over half a perfect crystal's. Glassy ones have 0.15 to 0.4 of it, and some lie between.", "The hybrid's gaps of these glasses can miss those of real films by about 2 eV either way. Silica's is 9.9 eV against a measured 8.9 (Afanas'ev and Stesmans, 2000), and MgO's barriers on GaN are 2.3 eV for holes and 0.1 for electrons, against a measured 1.2 and 2.8 (Supardan and colleagues, 2019)."], "quench_ps": 13.8, "partly_crystallised": false, "density_g_cm3": 4.017, "optical_permittivity_zz": 4.188, "gap_ev": {"r2scan": 3.454, "hse06": 4.343, "dielectric_dependent_pbe0": 5.006, "dielectric_dependent_pbe0_with_vibrations": 5.078}, "cations": {"B": {"anions_around": 3.087, "median_bond_angstrom": 1.416}, "Zr": {"anions_around": 6.174, "median_bond_angstrom": 2.152}}, "largest_force_left_ev_angstrom": 0.049, "structure_from_learned_potential": {"lattice_angstrom": [[11.308, 0.0, 0.0], [0.0, 11.308, 0.0], [0.0, 0.0, 11.308]], "sites_fractional": [["O", 0.4867, 0.3854, 0.9873], ["N", 0.4311, 0.4337, 0.5374], ["O", 0.4869, 0.689, 0.5895], ["O", 0.0809, 0.2754, 0.4562], ["B", 0.7211, 0.1851, 0.2789], ["O", 0.5962, 0.3707, 0.3388], ["N", 0.3678, 0.4947, 0.2793], ["B", 0.9314, 0.5955, 0.4647], ["Zr", 0.1492, 0.2886, 0.7621], ["B", 0.2925, 0.2387, 0.2087], ["O", 0.1515, 0.8001, 0.3343], ["B", 0.4956, 0.6541, 0.7089], ["Zr", 0.6311, 0.7502, 0.9152], ["N", 0.6912, 0.9343, 0.9337], ["B", 0.9185, 0.9938, 0.2581], ["O", 0.7529, 0.2795, 0.6135], ["B", 0.1885, 0.7715, 0.7999], ["Zr", 0.599, 0.2865, 0.4921], ["B", 0.5155, 0.1408, 0.1705], ["B", 0.043, 0.1978, 0.544], ["O", 0.9976, 0.0875, 0.2709], ["O", 0.7734, 0.6072, 0.1346], ["O", 0.408, 0.0217, 0.7174], ["O", 0.6908, 0.1625, 0.391], ["Zr", 0.1483, 0.69, 0.0654], ["Zr", 0.4139, 0.5971, 0.4358], ["O", 0.9996, 0.2511, 0.6452], ["N", 0.8107, 0.6505, 0.4556], ["O", 0.5641, 0.5733, 0.1412], ["O", 0.1896, 0.4175, 0.6353], ["O", 0.6442, 0.9742, 0.7321], ["B", 0.4057, 0.0638, 0.4536], ["O", 0.8356, 0.2302, 0.2502], ["Zr", 0.3968, 0.8898, 0.2342], ["Zr", 0.5038, 0.8743, 0.6446], ["N", 0.9619, 0.1995, 0.0731], ["Zr", 0.308, 0.2904, 0.5035], ["Zr", 0.218, 0.0094, 0.6645], ["N", 0.4504, 0.1789, 0.4845], ["O", 0.4577, 0.7312, 0.3018], ["O", 0.1409, 0.8695, 0.5542], ["N", 0.4703, 0.9638, 0.4072], ["O", 0.3318, 0.8583, 0.6068], ["N", 0.2449, 0.2609, 0.3254], ["O", 0.9128, 0.4497, 0.0822], ["B", 0.622, 0.9995, 0.8494], ["Zr", 0.1292, 0.9683, 0.3962], ["O", 0.9375, 0.506, 0.5495], ["O", 0.843, 0.9844, 0.1683], ["O", 0.2463, 0.1953, 0.6417], ["N", 0.4922, 0.0187, 0.1503], ["Zr", 0.6666, 0.9662, 0.1224], ["Zr", 0.8365, 0.6031, 0.6868], ["Zr", 0.1115, 0.57, 0.6027], ["Zr", 0.6274, 0.7058, 0.2499], ["O", 0.9335, 0.9154, 0.3525], ["Zr", 0.0827, 0.3525, 0.05], ["N", 0.2643, 0.8209, 0.1199], ["O", 0.9976, 0.3204, 0.8696], ["N", 0.6985, 0.4744, 0.5441], ["O", 0.6406, 0.8903, 0.5164], ["B", 0.2782, 0.5075, 0.2028], ["B", 0.7453, 0.4019, 0.6319], ["O", 0.9562, 0.8959, 0.9002], ["B", 0.2369, 0.781, 0.5808], ["O", 0.1237, 0.1091, 0.8101], ["O", 0.9964, 0.6142, 0.7352], ["N", 0.1919, 0.5182, 0.1234], ["N", 0.5037, 0.5324, 0.7394], ["N", 0.6482, 0.1726, 0.1693], ["N", 0.7767, 0.4436, 0.7506], ["O", 0.5932, 0.7969, 0.093], ["O", 0.2813, 0.0447, 0.4705], ["O", 0.6081, 0.6022, 0.3998], ["B", 0.1218, 0.2751, 0.339], ["B", 0.6725, 0.5416, 0.0796], ["B", 0.4337, 0.0909, 0.812], ["Zr", 0.5167, 0.3995, 0.1944], ["N", 0.423, 0.2323, 0.1777], ["O", 0.2371, 0.9928, 0.2426], ["B", 0.1443, 0.7049, 0.4078], ["Zr", 0.8586, 0.2622, 0.7708], ["O", 0.0405, 0.2946, 0.249], ["B", 0.485, 0.4372, 0.6552], ["O", 0.1163, 0.9749, 0.069], ["B", 0.7046, 0.5697, 0.4675], ["O", 0.6834, 0.4173, 0.1], ["O", 0.536, 0.3317, 0.6987], ["O", 0.2049, 0.7119, 0.6907], ["B", 0.9635, 0.1976, 0.2097], ["Zr", 0.6063, 0.4191, 0.8541], ["O", 0.1716, 0.7013, 0.8961], ["B", 0.5885, 0.9207, 0.4054], ["O", 0.7266, 0.2722, 0.9046], ["N", 0.2181, 0.2445, 0.1065], ["Zr", 0.8089, 0.8392, 0.4586], ["O", 0.3519, 0.168, 0.8518], ["O", 0.8682, 0.8631, 0.6165], ["O", 0.7673, 0.7338, 0.7963], ["O", 0.0588, 0.0786, 0.5374], ["Zr", 0.3503, 0.2729, 0.9887], ["O", 0.5351, 0.0794, 0.8787], ["O", 0.1924, 0.8903, 0.799], ["O", 0.2162, 0.3669, 0.9113], ["B", 0.2019, 0.9297, 0.1379], ["Zr", 0.0213, 0.0525, 0.9438], ["B", 0.8921, 0.5694, 0.1056], ["N", 0.5069, 0.7561, 0.7892], ["N", 0.666, 0.8794, 0.3093], ["O", 0.9754, 0.6542, 0.1], ["Zr", 0.8306, 0.9143, 0.7858], ["O", 0.6617, 0.5703, 0.9532], ["N", 0.2481, 0.6778, 0.4873], ["N", 0.0437, 0.6346, 0.431], ["O", 0.8727, 0.0916, 0.8167], ["Zr", 0.7917, 0.2805, 0.0713]]}, "structure_after_r2scan": {"lattice_angstrom": [[11.312, 0.491, 0.022], [0.491, 11.209, -0.214], [0.022, -0.214, 11.19]], "sites_fractional": [["O", 0.5064, 0.3767, 0.0021], ["N", 0.442, 0.4245, 0.5354], ["O", 0.4851, 0.6857, 0.5978], ["O", 0.0458, 0.2842, 0.435], ["B", 0.7167, 0.1793, 0.2785], ["O", 0.6138, 0.3565, 0.3528], ["N", 0.3871, 0.4842, 0.2896], ["B", 0.9401, 0.6039, 0.4475], ["Zr", 0.1443, 0.3016, 0.7544], ["B", 0.281, 0.2506, 0.2008], ["O", 0.1627, 0.7939, 0.3189], ["B", 0.4919, 0.6508, 0.7178], ["Zr", 0.6214, 0.75, 0.9311], ["N", 0.6707, 0.9433, 0.9535], ["B", 0.9107, 0.9892, 0.2691], ["O", 0.7559, 0.3012, 0.5921], ["B", 0.1614, 0.7873, 0.7993], ["Zr", 0.5937, 0.2661, 0.499], ["B", 0.4994, 0.1436, 0.1813], ["B", 0.0334, 0.2133, 0.529], ["O", 0.9913, 0.0758, 0.264], ["O", 0.794, 0.6123, 0.1195], ["O", 0.3852, 0.0375, 0.731], ["O", 0.6983, 0.1389, 0.3879], ["Zr", 0.1645, 0.6969, 0.0679], ["Zr", 0.4262, 0.597, 0.4423], ["O", 0.9985, 0.2716, 0.6357], ["N", 0.8171, 0.6443, 0.4092], ["O", 0.6127, 0.5357, 0.1633], ["O", 0.2016, 0.4211, 0.6197], ["O", 0.6235, 0.9754, 0.7507], ["B", 0.4033, 0.0509, 0.4563], ["O", 0.8221, 0.2228, 0.2373], ["Zr", 0.4049, 0.871, 0.2364], ["Zr", 0.4942, 0.8779, 0.6539], ["N", 0.9441, 0.1734, 0.0581], ["Zr", 0.3064, 0.2988, 0.492], ["Zr", 0.2068, 0.0231, 0.6537], ["N", 0.4471, 0.167, 0.4789], ["O", 0.47, 0.715, 0.3045], ["O", 0.1363, 0.8793, 0.5436], ["N", 0.4722, 0.9391, 0.4328], ["O", 0.3201, 0.8602, 0.6247], ["N", 0.2251, 0.2741, 0.3177], ["O", 0.9737, 0.4902, 0.0829], ["B", 0.5951, 0.0077, 0.8696], ["Zr", 0.1292, 0.9709, 0.383], ["O", 0.9467, 0.5366, 0.5489], ["O", 0.8278, 0.9806, 0.1866], ["O", 0.2353, 0.2021, 0.619], ["N", 0.4874, 0.0194, 0.187], ["Zr", 0.657, 0.9551, 0.1479], ["Zr", 0.8516, 0.5975, 0.716], ["Zr", 0.1162, 0.5779, 0.5998], ["Zr", 0.6558, 0.684, 0.2621], ["O", 0.9337, 0.9175, 0.3661], ["Zr", 0.0491, 0.3317, 0.0359], ["N", 0.2861, 0.8205, 0.1067], ["O", 0.9806, 0.302, 0.8629], ["N", 0.7288, 0.528, 0.579], ["O", 0.6502, 0.8789, 0.5389], ["B", 0.3204, 0.5183, 0.1968], ["B", 0.7459, 0.4215, 0.6378], ["O", 0.9333, 0.8939, 0.9174], ["B", 0.23, 0.7879, 0.5807], ["O", 0.1333, 0.1253, 0.8007], ["O", 0.0186, 0.5719, 0.7532], ["N", 0.2646, 0.5347, 0.0941], ["N", 0.4924, 0.5278, 0.7475], ["N", 0.6312, 0.1751, 0.1732], ["N", 0.7773, 0.4366, 0.7646], ["O", 0.5845, 0.7899, 0.1159], ["O", 0.2791, 0.0377, 0.4625], ["O", 0.6174, 0.5913, 0.409], ["B", 0.1002, 0.2784, 0.324], ["B", 0.7045, 0.5251, 0.0717], ["B", 0.4097, 0.1226, 0.8181], ["Zr", 0.5339, 0.3793, 0.2021], ["N", 0.4107, 0.2426, 0.1812], ["O", 0.2378, 0.9915, 0.2358], ["B", 0.152, 0.7061, 0.3997], ["Zr", 0.8554, 0.2494, 0.7509], ["O", 0.0234, 0.2804, 0.2266], ["B", 0.4844, 0.4315, 0.6582], ["O", 0.1284, 0.9738, 0.0531], ["B", 0.7223, 0.5801, 0.4694], ["O", 0.7439, 0.3998, 0.0531], ["O", 0.5452, 0.3246, 0.6966], ["O", 0.1857, 0.7257, 0.6896], ["B", 0.9475, 0.1835, 0.1966], ["Zr", 0.6114, 0.4133, 0.8586], ["O", 0.1587, 0.7225, 0.8978], ["B", 0.5947, 0.9023, 0.427], ["O", 0.7131, 0.2372, 0.8724], ["N", 0.2159, 0.258, 0.0909], ["Zr", 0.8191, 0.8267, 0.4634], ["O", 0.3438, 0.2295, 0.838], ["O", 0.8603, 0.801, 0.6371], ["O", 0.7726, 0.727, 0.8348], ["O", 0.0546, 0.0916, 0.525], ["Zr", 0.3276, 0.343, 0.9914], ["O", 0.5026, 0.0928, 0.8961], ["O", 0.1438, 0.9086, 0.7961], ["O", 0.1752, 0.3962, 0.9074], ["B", 0.2151, 0.9321, 0.1258], ["Zr", 0.031, 0.031, 0.918], ["B", 0.9217, 0.6018, 0.1075], ["N", 0.5062, 0.7558, 0.7963], ["N", 0.6748, 0.8613, 0.3295], ["O", 0.9877, 0.6962, 0.12], ["Zr", 0.8126, 0.9052, 0.7966], ["O", 0.6517, 0.5706, 0.961], ["N", 0.2519, 0.6826, 0.487], ["N", 0.0518, 0.6424, 0.4205], ["O", 0.8844, 0.0689, 0.7785], ["Zr", 0.7639, 0.2244, 0.044]]}, "run_times": ["r²SCAN and HSE06 on the channel's crystal in our DFT code (8 atoms): 8 s on 16 vCPUs (Intel Xeon).", "melt, quench and vibrations of the glass with PET-MAD, 6 runs (116 atoms): 2,058 to 3,428 s each on 4 vCPUs (AMD EPYC).", "r²SCAN relaxation of the glass in our DFT code, 6 runs (116 atoms): 168 to 558 s each on 16 vCPUs (AMD EPYC, Intel Xeon).", "levels of the glass in our DFT code, once with HSE06 and twice with dielectric-dependent PBE0, 6 runs (116 atoms): 211 to 579 s each on 16 vCPUs (AMD EPYC, Intel Xeon).", "melt and quench of the insulator on the channel with PET-MAD, 10 runs (289 atoms): 886 to 1,670 s each on 16 vCPUs (AMD EPYC, Intel Xeon).", "r²SCAN relaxation of the stack in our DFT code, 10 runs (385 atoms): 208 to 680 s each on 16 vCPUs (AMD EPYC, Intel Xeon)."]}